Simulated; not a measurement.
{"formula": "C12H14Cu3N16O6", "space_group": "P-1", "property": "orbital make-up of the electronic states", "method": {"name": "r²SCAN+rVV10, with Löwdin's projections of the states", "program": "our DFT code", "known_error": "In our tests on 61 crystals, our DFT code and VASP agreed within 0.05 eV on a centre and 1 point on a share nine times in ten, but another choice of orbitals often changes a share by 10 to 60% of itself, and typically moves a centre by 0.1 eV, or by 0.3 for an early metal's d and 0.7 for a metal's p."}, "notes": ["Our DFT code projects the states on free atoms' orbitals, made orthogonal by Löwdin's method, and our own script averages over energy, so counts and shares are approximate.", "A shell's centre is the mean energy of the middle 80% of its filled states, over all its element's atoms, and its marks are the means around their 10% and 90% points. Its count includes its share of the bonds, so a formally empty shell has one too.", "What a shell has below the lowest energy that is counted, as in the 2s bands of N, O and F, is left out, so its count can be short.", "Energies are from the valence-band top, and states are counted down to −12 eV. A shell may have gaps between its marks, so its centre is a mean and needn't be a level. Weight in a distant band can pull a mark far out, and the centre too.", "The shares of the highest filled and the lowest empty state are means over any states that are degenerate with them. Those within 0.3 eV can differ, since a flatter band nearby can outweigh that state.", "The rest of the states lies in shells that aren't named, such as most elements' outer s, or in no orbital, as between the atoms. Most metals' empty p shells aren't projected on, so their neighbours' counts and shares take in part of that weight.", "The remaining notes are on the crystal's structure and ground state.", "r²SCAN makes azides too stable beside N₂. So an azide can seem stable though the real one would release energy by giving off N₂.", "Without a U, the gap in r²SCAN+rVV10 of a compound with moments on an open d shell can be several times too narrow.", "r²SCAN+rVV10 can choose the wrong magnetic order, or give one to a crystal that really has none."], "caution": "The crystal's structure or ground state is in some doubt; see the notes after the results.", "values": {"filled_shells": {"Cu 3d": {"electrons_per_atom": 9.3, "centre_eV": -2.4, "lower_mark_eV": -4.8, "upper_mark_eV": -0.7}, "C 2p": {"electrons_per_atom": 2.4, "centre_eV": -5.78, "lower_mark_eV": -9.6, "upper_mark_eV": -2.0}, "O 2p": {"electrons_per_atom": 4.8, "centre_eV": -4.08, "lower_mark_eV": -7.9, "upper_mark_eV": -1.4}, "N 2p": {"electrons_per_atom": 3.3, "centre_eV": -5.29, "lower_mark_eV": -8.7, "upper_mark_eV": -1.0}, "H 1s": {"electrons_per_atom": 0.6, "centre_eV": -6.13, "lower_mark_eV": -9.8, "upper_mark_eV": -3.7}}, "shares_within_0.3_eV_of_the_valence_band_top_percent": {"N 2p": 43, "Cu 3d": 38, "O 2p": 14, "C 2p": 1, "the rest": 4}, "shares_within_0.3_eV_of_the_conduction_band_bottom_percent": {"Cu 3d": 51, "N 2p": 41, "the rest": 8}, "shares_of_the_highest_filled_state_percent": {"N 2p": 77, "Cu 3d": 20, "the rest": 1}, "shares_of_the_lowest_empty_state_percent": {"Cu 3d": 52, "N 2p": 39, "the rest": 8}, "other_spins_edge_below_the_valence_band_top_eV": 0.18, "other_spins_edge_above_the_conduction_band_bottom_eV": 1.2, "top_and_bottom_have_opposite_spins": true}, "structure": {"cell": {"a": 6.019, "b": 9.896, "c": 10.585, "alpha": 111.99, "beta": 101.89, "gamma": 105.39}, "sites": [["Cu", "1a", 0, 0, 0], ["Cu", "2i", 0.2574, 0.5146, 0.502], ["C", "2i", 0.0459, 0.9436, 0.736], ["C", "2i", 0.1171, 0.9652, 0.2473], ["C", "2i", 0.2051, 0.9162, 0.3467], ["C", "2i", 0.3193, 0.8499, 0.1042], ["C", "2i", 0.4027, 0.7968, 0.2033], ["C", "2i", 0.4516, 0.3042, 0.8241], ["O", "2i", 0.0906, 0.8968, 0.6217], ["O", "2i", 0.1307, 0.9226, 0.8454], ["O", "2i", 0.4104, 0.7627, 0.5616], ["N", "2i", 0.0654, 0.5442, 0.6385], ["N", "2i", 0.0846, 0.521, 0.7438], ["N", "2i", 0.103, 0.5035, 0.846], ["N", "2i", 0.1751, 0.9309, 0.1268], ["N", "2i", 0.3155, 0.2726, 0.1218], ["N", "2i", 0.345, 0.8317, 0.324], ["N", "2i", 0.3725, 0.3661, 0.2396], ["N", "2i", 0.4419, 0.4693, 0.3616], ["H", "2i", 0.1599, 0.9446, 0.4451], ["H", "2i", 0.2974, 0.811, 0.597], ["H", "2i", 0.3233, 0.2807, 0.7221], ["H", "2i", 0.367, 0.8265, 0.007], ["H", "2i", 0.3549, 0.2891, 0.8972], ["H", "2i", 0.4113, 0.7782, 0.4751], ["H", "2i", 0.4236, 0.5723, 0.1231]], "relaxed_in": "r²SCAN+rVV10", "starting_structure": "a measured one from the Crystallography Open Database"}, "ground_state": {"method": "r²SCAN+rVV10", "program": "our DFT code", "energy_above_hull_meV_per_atom": 316, "magnetic_order": "ferromagnetic", "kind_of_order_is_decided_in_this_method": false}, "notes_on_the_results": {"notes": ["The remaining notes are on the crystal's structure and ground state.", "Its volume ends 6% smaller than in the measured structure from which it began. The calculation leaves out thermal and zero-point expansion.", "The magnetic order is undecided, since the lowest states are too close to rank with confidence."]}, "run_times": {"this_property": ["Our DFT code, r²SCAN+rVV10 single point with density of states (51 atoms, 80 k-points, 420-point k-mesh for the density of states, spin-polarised): 7.6 min on 16 vCPUs (AMD EPYC)."]}}